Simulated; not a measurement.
{"formula": "CsMnGe2Br8", "space_group": "P-1", "property": "relaxed structure and formation energy", "method": {"name": "r²SCAN+U+rVV10 (U = 1.7 eV on Mn)", "program": "dft", "known_error": "On oxides and halides with a U in our tests, it missed measured formation enthalpies by 0.03 eV per atom and volumes by 2% on average. Its competing phases and elements may have used any of our builds. Put on one zero, their energies agreed within 0.13 meV per atom in nine of ten, but about one magnetic run in fifty ended in another state."}, "notes": ["A learned potential took the relaxation's first steps, and DFT finished it. No distortion of lower symmetry was looked for, except any that an order of spins or orbitals brings, so the crystal may be unstable against one.", "The hull is built from a list of measured and predicted phases of these elements, in the same method. Most of those were relaxed by a learned potential and then loosely by DFT, which in a few left the potential's cell as it was.", "The energies of the metals with a U, and of O₂, F₂ and Cl₂, each have a shift that is fitted to measured formation enthalpies.", "A label such as Br1 counts that element's sites, in the structure's order.", "Our list of phases has no other structure of this formula, so none was compared.", "In our tests on five chlorides and bromides, the gap in r²SCAN with a U was up to 1.5 eV too narrow.", "r²SCAN+U+rVV10 can choose the wrong magnetic order, or give one to a crystal that really has none."], "caution": "Some of these results are doubtful; see the notes after them.", "structure": {"cell": {"a": 6.841, "b": 7.216, "c": 9.193, "alpha": 89.51, "beta": 90.74, "gamma": 60.63}, "sites": [["Cs", "1a", 0, 0, 0], ["Mn", "1b", 0, 0, 0.5], ["Ge", "2i", 0.2117, 0.3231, 0.3382], ["Br", "2i", 0.1002, 0.2001, 0.6754], ["Br", "2i", 0.1757, 0.6482, 0.6904], ["Br", "2i", 0.3075, 0.306, 0.0824], ["Br", "2i", 0.3527, 0.8909, 0.3677]], "relaxed_in": "r²SCAN+U+rVV10 (U = 1.7 eV on Mn)", "before_relaxation": {"source": "a calculated one from the Alexandria database", "space_group": "P-1", "cell": {"a": 7.287, "b": 7.389, "c": 9.715, "alpha": 89.17, "beta": 89.71, "gamma": 60.94}, "sites": [["Cs", "1a", 0, 0, 0], ["Mn", "1b", 0, 0, 0.5], ["Ge", "2i", 0.2015, 0.3135, 0.3447], ["Br", "2i", 0.078, 0.2034, 0.6642], ["Br", "2i", 0.1611, 0.6589, 0.6864], ["Br", "2i", 0.3008, 0.2881, 0.0999], ["Br", "2i", 0.3405, 0.8929, 0.3848]]}}, "values": {"formation_energy_eV_per_atom": -0.92, "energy_above_hull_meV_per_atom": 121, "band_gap_eV": 0.34, "gap_is_direct": false, "least_direct_gap_eV": 0.51, "density_g_per_cm3": 4.08, "volume_Å3_per_atom": 32.95, "magnetic_order": "ferromagnetic", "kind_of_order_is_decided_in_this_method": false, "net_moment_μB_per_formula_unit": 4.0, "dimensions_of_bonding": 3, "is_polar": false, "nearest_neighbours_Å": {"Ge–Br": 2.44, "Mn–Br": 2.48, "Cs–Br": 3.52}, "neighbours": {"Cs": "12 Br at 3.52 to 4.43 Å [distorted CsBr₁₂ icosahedron]", "Mn": "6 Br (4 at 2.48 and 2 at 2.80 Å) [MnBr₆ octahedron, uneven bonds, angles 84 to 96°]", "Ge": "4 Br at 2.44 to 3.03 Å [GeBr₄, all to one side, with angles of 77 to 160°; 1 more Br at 3.41 Å]", "Br1": "1 Mn at 2.48 Å, 1 Ge at 3.03 Å (Mn–Br–Ge 114°) and 1 Cs at 3.52 Å", "Br2": "1 Ge at 2.56 Å, 1 Mn at 2.80 Å (Ge–Br–Mn 85°) and 1 Cs at 3.63 Å", "Br3": "1 Ge at 2.44 Å and 3 Cs (1 at 3.80, 1 at 4.21 and 1 at 4.43 Å)", "Br4": "1 Mn at 2.48 Å, 1 Ge at 2.79 Å (Mn–Br–Ge 86°) and 1 Cs at 3.97 Å"}, "shortest_distances_of_other_pairs_Å": {"Mn–Ge": 3.61}, "lowest_mixture_of_other_formulas": [{"formula": "CsGeBr3", "space_group": "R3m", "share_of_atoms": 0.417, "formation_energy_eV_per_atom": -1.239, "structure_is_from": "the Materials Project"}, {"formula": "GeBr3", "space_group": "C2/m", "share_of_atoms": 0.333, "formation_energy_eV_per_atom": -0.631, "structure_is_by_analogy": true}, {"formula": "MnBr2", "space_group": "P-3m1", "share_of_atoms": 0.25, "formation_energy_eV_per_atom": -1.259, "structure_is_from": "the Materials Project"}], "energy_above_that_mixture_meV_per_atom": 121}, "notes_on_the_results": {"notes": ["Through its 6 Br, Mn shares edges with 2 Ge, and corners with 2 Ge. Through its 4 Br, Ge shares an edge with 1 Mn, and a corner with 1 Mn. That count leaves out Cs.", "The crystal's strongest bonds, judged by their lengths, formed chains before its relaxation, and now form a three-dimensional network. A bond that joins them, Cs–Br, has shortened from 4.57 to 4.21 Å.", "The formation energy is relative to bcc Cs, Mn's fitted energy, diamond Ge and solid Br₂.", "The magnetic order is undecided, since the lowest states are too close to rank with confidence.", "Occupations of the d shells' natural orbitals, out of 1 for each spin, with U = 1.7 eV on Mn: Mn, majority 1.00 × 3, 0.99, 0.74 and minority 0.23, 0.13, 0.06, 0.04 × 2.", "The electrons with a U may settle in several states, and this is the lowest that a search found in this cell.", "The band gap is indirect, from a point near k = (0.03, −0.13, 0.42) to a point near k = (0.51, 0.26, 0.02). Both edges of the gap belong to the majority spin. The least direct gap within one spin lies at a point near k = (0.5, 0.25, −0.4). Here k is in the reciprocal axes of the conventional cell."]}, "run_times": {"relaxation_and_ground_state": ["The learned potential PET-OMat, first guess at the structure, which DFT may not use (12 atoms): 17 s on 4 vCPUs (Intel Xeon).", "r²SCAN+U+rVV10 single point, 24 runs (spin-polarised): from 6 s (12 atoms, 24 k-points) to 36 s (24 atoms, 40 k-points, light settings) on 16 vCPUs (Intel Xeon), summing to 6.7 min.", "r²SCAN+U+rVV10 single point, 2 runs (12 atoms, 18 k-points, spin-polarised, light settings): 16 to 23 s each on 4 vCPUs (Intel Xeon).", "r²SCAN+U+rVV10 search for the lowest filling of the orbitals, 2 runs (12 atoms, 8 k-points, spin-polarised, light settings): 34 to 38 s each on 4 vCPUs (Intel Xeon).", "r²SCAN+U+rVV10 relaxation, 4 runs (spin-polarised): from 24 s (12 atoms, 48 k-points, 2 steps) to 49 s (12 atoms, 48 k-points, 12 steps) on 16 vCPUs (Intel Xeon), summing to 2.1 min.", "r²SCAN+U+rVV10 single point with band energies, 3 runs (12 atoms, 100 k-points, spin-polarised): from 28 s (bands at 30 k-points) to 37 s (bands at 197 k-points) on 16 vCPUs, summing to 94 s.", "Together these used 2.9 vCPU-hours."]}}